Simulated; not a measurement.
{"formula": "HfV2O7", "space_group": "Pa-3", "property": "dielectric response", "method": {"name": "r²SCAN perturbation theory, at 0 K", "program": "dft", "known_error": "In our tests against measurements, in r²SCAN, electronic permittivities under 5, in transition metals' compounds, were typically 10% off (4 crystals), and static ones under 20 were 4% off (85, mostly measured at room temperature)."}, "notes": ["The indices and the reflectance, at normal incidence, hold well below the gap and above the vibrations, and the polarisability is by Clausius and Mossotti's relation.", "Tensors have x along a and y in the plane of a and b, and a Born tensor is that of the atom at its site's listed position, with a row for each direction of the field. An element's sites are numbered in the structure's order.", "The listed frequencies are harmonic, at Γ and transverse, with each degenerate set given once. Stability away from Γ wasn't calculated.", "The values leave out spin–orbit coupling.", "The remaining notes are on the crystal's structure and ground state.", "In our tests on thirteen oxides of pentavalent V, the gap in r²SCAN was from 13% narrower than the measured one to 30% wider, and more often wider."], "structure": {"cell": {"a": 8.874}, "sites": [["Hf", "4a", 0, 0, 0], ["V", "8c", 0.3854, 0.3854, 0.3854], ["O", "4b", 0.5, 0.5, 0.5], ["O", "24d", 0.0634, 0.704, 0.4079]], "relaxed_in": "r²SCAN", "starting_structure": "a calculated one from the Materials Project"}, "values": {"static_permittivity": 14.4, "electronic_permittivity": 3.77, "ionic_permittivity": 10.7, "refractive_index": 1.94, "principal_refractive_indices": [1.942, 1.942, 1.942], "birefringence": 0.0, "reflectance_below_the_gap": 0.102, "electronic_polarisability_Å3_per_formula_unit": 20.0, "static_permittivity_tensor": [[14.4, 0, 0], [0, 14.4, 0], [0, 0, 14.4]], "electronic_permittivity_tensor": [[3.77, 0, 0], [0, 3.77, 0], [0, 0, 3.77]], "born_charges_e": [{"site": "Hf", "mean": 7.53, "tensor": [[7.53, 0.71, -0.86], [-0.86, 7.53, 0.71], [0.71, -0.86, 7.53]]}, {"site": "V", "mean": 4.72, "tensor": [[4.72, 0.16, -0.13], [-0.13, 4.72, 0.16], [0.16, -0.13, 4.72]]}, {"site": "O1", "mean": -2.31, "tensor": [[-2.31, -1.85, -1.86], [-1.86, -2.31, -1.85], [-1.85, -1.86, -2.31]]}, {"site": "O2", "mean": -2.44, "tensor": [[-1.11, -1.02, 0.38], [-1.29, -5.15, 1.14], [0.26, 0.89, -1.07]]}], "infrared_active_frequencies_cm-1": [49, 71, 92, 115, 145, 172, 210, 232, 304, 308, 354, 360, 377, 739, 808, 819, 999], "permittivity_that_each_adds": [0.53, 0.74, 0.95, 0.53, 0.01, 0.66, 4.07, 0.46, 0.01, 0.02, 0.18, 0.02, 0.15, 0.71, 1.61, 0.01, 0.01], "other_optical_frequencies_cm-1": [47, 54, 90, 103, 107, 168, 190, 201, 203, 209, 214, 236, 247, 264, 269, 276, 310, 361, 362, 368, 386, 400, 502, 509, 738, 814, 818, 831, 989, 994, 1027, 1055], "highest_polar_longitudinal_frequency_cm-1": 1031}, "ground_state": {"method": "r²SCAN", "program": "dft", "energy_above_hull_meV_per_atom": 0, "magnetic_order": "none"}, "notes_on_the_results": {"notes": ["Of the 10.7 that the ions add to the mean permittivity, 4.07 comes from the vibration at 210 cm⁻¹ (kinetic energy 53% O, 35% Hf and 12% V), 1.61 from that at 808 cm⁻¹ (65% O and 35% V) and 0.95 from that at 92 cm⁻¹ (77% O, 13% V and 10% Hf). The lowest vibration that adds 0.1 or more is at 49 cm⁻¹ (39% Hf, 38% O and 22% V), and adds 0.53. The polar vibrations' mean frequency, weighted by what each adds and taken over inverse squares, is 129 cm⁻¹.", "The lowest optical vibration's kinetic energy is 44% O, 43% Hf and 13% V, and the highest one's 80% O and 20% V.", "The structure's symmetry forbids piezoelectricity."]}, "run_times": {"this_property": ["r²SCAN DFPT Γ-point phonons, permittivity and Born charges with their ground state (40 atoms, 3×3×3 k-mesh): 15 min on 16 vCPUs (AMD EPYC)."]}}